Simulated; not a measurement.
{"formula": "Li2MnSnS4", "space_group": "Pc", "property": "dielectric response", "method": {"name": "r²SCAN finite displacements for the vibrations and the Born charges, by forces and Berry phases, and HSE06 perturbation theory for the electronic permittivity, at 0 K, in its magnetic order", "program": "dft", "known_error": "In our tests of this method on magnetic insulators in which HSE06 gave a value, most of them with a U, the electronic permittivity was typically 5% from the measured one (12 crystals, whose mean errors reached 10%), and the static one typically 7% (15, many measured at room temperature, whose mean errors reached 21%)."}, "notes": ["The indices and the reflectance, at normal incidence, hold well below the gap and above the vibrations, and the polarisability is by Clausius and Mossotti's relation. A single permittivity is a mean over directions, and the single index and the reflectance follow from the mean electronic permittivity. The principal indices are listed lowest first, and the birefringence is their spread.", "Tensors have x along a and y in the plane of a and b, and a Born tensor is that of the atom at its site's listed position, with a row for each direction of the field. An element's sites are numbered in the structure's order.", "The listed frequencies are harmonic, at Γ and transverse, with each degenerate set given once. Stability away from Γ wasn't calculated.", "The static permittivity is for a cell that keeps its shape, so it leaves out any part from a piezoelectric strain.", "The values leave out spin–orbit coupling.", "The remaining notes are on the crystal's structure and ground state.", "r²SCAN can choose the wrong magnetic order, or give one to a crystal that really has none."], "caution": "Some of these results are doubtful; see the notes after them.", "structure": {"cell": {"a": 6.451, "b": 6.847, "c": 10.274, "beta": 128.74}, "sites": [["Li", "2a", 0, 0.1607, 0], ["Li", "2a", 0.2514, 0.332, 0.7531], ["Mn", "2a", 0.7458, 0.3294, 0.2491], ["Sn", "2a", 0.4971, 0.1702, 0.5012], ["S", "2a", 0.1221, 0.1771, 0.4997], ["S", "2a", 0.3752, 0.3303, 0.2537], ["S", "2a", 0.6216, 0.1611, 1.0027], ["S", "2a", 0.8648, 0.3363, 0.7467]], "relaxed_in": "r²SCAN", "starting_structure": "a calculated one from the Materials Project"}, "values": {"static_permittivity": 6.99, "electronic_permittivity": 4.41, "ionic_permittivity": 2.58, "refractive_index": 2.1, "principal_refractive_indices": [2.07, 2.108, 2.122], "birefringence": 0.051, "reflectance_below_the_gap": 0.126, "electronic_polarisability_Å3_per_formula_unit": 22.5, "static_permittivity_tensor": [[7.32, 0, 0.02], [0, 7.0, 0], [0.02, 0, 6.65]], "electronic_permittivity_tensor": [[4.5, 0, 0.01], [0, 4.44, 0], [0.01, 0, 4.29]], "born_charges_e": [{"site": "Li1", "mean": 1.06, "tensor": [[1.06, -0.17, 0.07], [0.09, 0.94, -0.09], [-0.06, 0.03, 1.16]]}, {"site": "Li2", "mean": 1.04, "tensor": [[1.05, -0.01, -0.16], [-0.01, 1.04, -0.22], [0.17, 0.09, 1.03]]}, {"site": "Mn", "mean": 1.89, "tensor": [[1.96, -0.19, 0.31], [0.05, 2.0, 0.36], [-0.32, -0.18, 1.7]]}, {"site": "Sn", "mean": 3.03, "tensor": [[3.18, 0.18, -0.32], [-0.08, 3.01, 0.4], [0.34, -0.2, 2.89]]}, {"site": "S1", "mean": -1.73, "tensor": [[-2.24, 0.11, -0.23], [0.1, -1.35, 0.04], [-0.3, 0.19, -1.61]]}, {"site": "S2", "mean": -1.75, "tensor": [[-2.02, -0.13, 0.37], [-0.12, -1.41, 0.09], [0.33, 0.34, -1.83]]}, {"site": "S3", "mean": -1.75, "tensor": [[-1.5, -0.06, 0.09], [-0.14, -2.2, -0.2], [0.04, -0.33, -1.54]]}, {"site": "S4", "mean": -1.78, "tensor": [[-1.5, -0.01, -0.13], [0.03, -2.04, -0.32], [-0.2, -0.4, -1.8]]}], "infrared_active_frequencies_cm-1": [62, 64, 71, 77, 98, 104, 104, 116, 120, 122, 133, 139, 140, 148, 158, 170, 189, 234, 239, 258, 265, 270, 279, 280, 290, 318, 322, 324, 330, 332, 332, 334, 340, 343, 344, 345, 345, 346, 347, 348, 356, 357, 360, 366, 381], "permittivity_that_each_adds": [0.0, 0.0, 0.0, 0.0, 0.0, 0.0, 0.01, 0.01, 0.05, 0.02, 0.0, 0.14, 0.1, 0.03, 0.01, 0.02, 0.0, 0.0, 0.01, 0.02, 0.15, 0.06, 0.11, 0.07, 0.08, 0.13, 0.0, 0.03, 0.19, 0.0, 0.02, 0.22, 0.31, 0.05, 0.02, 0.1, 0.07, 0.13, 0.03, 0.08, 0.01, 0.0, 0.13, 0.16, 0.0], "other_optical_frequencies_cm-1": [], "highest_polar_longitudinal_frequency_cm-1": 416}, "ground_state": {"method": "r²SCAN", "program": "dft", "energy_above_hull_meV_per_atom": 0, "magnetic_order": "antiferromagnetic"}, "notes_on_the_results": {"notes": ["Those differ slightly, which adds to the error of any difference between the runs, and can by itself fail a check.", "Perturbation theory here doesn't take r²SCAN with spin, so the electronic permittivity is HSE06's, on the same structure. The field's k-mesh was a little too coarse. So HSE06's response is corrected by half of the change that PBEsol+U shows from that mesh to a converged one, since HSE06's electronic permittivity changed by about that share in our tests. Uncorrected, the mean electronic permittivity is 4.34.", "Of the 2.58 that the ions add to the mean permittivity, 0.31 comes from the vibration at 340 cm⁻¹ (kinetic energy 49% S and 42% Li) and 0.22 from that at 334 cm⁻¹ (58% Li and 35% S). The lowest vibration that adds 0.1 or more is at 139 cm⁻¹ (59% S, 20% Sn and 12% Li), and adds 0.14. The polar vibrations' mean frequency, weighted by what each adds and taken over inverse squares, is 264 cm⁻¹. That leaves out those under 139 cm⁻¹, which together add only 0.09.", "The lowest optical vibration's kinetic energy is 60% Sn and 35% S, and the highest one's 69% Li and 29% S.", "For comparison, the crystal was relaxed again and calculated wholly in PBEsol, with a U of 3.9 eV on Mn. Its volume there is 1.0% smaller. Its gap on the k-mesh is then 2.17 eV. That gives a mean electronic permittivity of 4.97 and a static one of 7.49, with the lowest vibration at 58 cm⁻¹. That relaxation, and any run in PBEsol with phonons or Berry phases, count in this record's times, but not in its values.", "The remaining notes are on the crystal's structure and ground state.", "Without a U, the gap in r²SCAN of a compound with moments on an open d shell can be several times too narrow."]}, "run_times": {"this_property": ["r²SCAN finite-difference Γ-point phonons with their ground state (32 atoms, 3×3×3 k-mesh, spin-polarised): 38 min on 16 vCPUs (Intel Xeon).", "r²SCAN single point with Berry-phase polarisation, 49 runs (32 atoms, 3×3×3 k-mesh, spin-polarised): 28 to 73 s each on 16 vCPUs (Intel Xeon), summing to 43 min.", "HSE06 single point (32 atoms, 8 k-points, spin-polarised): 1.7 min on 16 vCPUs (Intel Xeon).", "HSE06 DFPT permittivity and Born charges with their ground state (32 atoms, 8 k-points, spin-polarised): 68 min on 32 vCPUs (Intel Xeon).", "PBEsol+U single point (32 atoms, 16 k-points, spin-polarised): 37 s on 4 vCPUs (AMD EPYC).", "PBEsol+U single point, 2 runs (32 atoms, 60 k-points, spin-polarised): 23 to 39 s each on 16 vCPUs.", "PBEsol+U single point with band energies, 4 runs (32 atoms, 60 k-points, spin-polarised): from 27 s (bands at 5 k-points) to 90 s (bands at 52 k-points) on 16 vCPUs, summing to 4.0 min.", "PBEsol+U DFPT permittivity and Born charges with their ground state (32 atoms, 8 k-points, spin-polarised): 5.5 min on 16 vCPUs (Intel Xeon).", "PBEsol+U DFPT permittivity and Born charges with their ground state (32 atoms, 3×3×3 k-mesh, further k-points of its own for the field's response, spin-polarised): 2.5 min on 16 vCPUs (Intel Xeon).", "PBEsol+U relaxation (32 atoms, 16 k-points, spin-polarised, 5 steps): 22 s on 16 vCPUs (AMD EPYC).", "PBEsol+U DFPT Γ-point phonons, permittivity and Born charges with their ground state (32 atoms, 3×3×3 k-mesh, further k-points of its own for the field's response, spin-polarised): 6.6 min on 16 vCPUs (Intel Xeon).", "Together these used 64 vCPU-hours."]}}